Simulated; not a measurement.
{"formula": "NaAlSiO4", "space_group": "Pca2_1", "property": "spin–orbit splittings at the band edges", "method": {"name": "r²SCAN with spin–orbit coupling", "program": "dft", "known_error": "In our tests on 11 semiconductors with no atom heavier than tellurium, r²SCAN's split-off energies were typically 5% under the measured ones (in Carrier and Wei, arXiv:cond-mat/0403409), while its gaps are usually too narrow, and its spin splittings have had only one test against measurement (Sakano et al., arXiv:1205.3005)."}, "notes": ["The bands, and so the gap, were made self-consistent with spin–orbit coupling, with no atom moved.", "The remaining notes are on the crystal's structure and ground state.", "The gap in r²SCAN is typically 20 to 30% too narrow, by our tests."], "structure": {"cell": {"a": 10.259, "b": 5.16, "c": 13.999}, "sites": [["Na", "4a", 0.0243, 0.0487, 0], ["Na", "4a", 0.2123, 0.5582, 0.2476], ["Al", "4a", 0.0274, 0.9404, 0.7491], ["Al", "4a", 0.2203, 0.5472, -0.003], ["Si", "4a", 0.0312, 0.4412, 0.6224], ["Si", "4a", 0.2225, 0.0468, 0.3741], ["O", "4a", 0.0024, 0.856, 0.1515], ["O", "4a", -0.0075, 0.6241, 0.7124], ["O", "4a", 0.0575, 0.4882, 0.0296], ["O", "4a", 0.0708, 0.9875, 0.3482], ["O", "4a", 0.1837, 0.483, 0.5975], ["O", "4a", 0.1908, 0.9628, 0.7825], ["O", "4a", 0.2632, 0.8754, 0.4667], ["O", "4a", 0.2444, 0.3517, 0.3979]], "relaxed_in": "r²SCAN", "starting_structure": "a measured one from the Crystallography Open Database"}, "values": {"r²SCAN_gap_without_the_coupling_eV": 5.4, "r²SCAN_gap_with_the_coupling_eV": 5.4, "valence_top_at": "Γ", "conduction_bottom_at": "Γ", "valence_spin_splitting_meV": 0, "valence_spin_splitting_coefficient_α_eV_Å": "under 0.05", "conduction_spin_splitting_meV": 0, "conduction_spin_splitting_coefficient_α_eV_Å": "under 0.05"}, "ground_state": {"method": "r²SCAN", "program": "dft", "energy_above_hull_meV_per_atom": 0, "magnetic_order": "none"}, "notes_on_the_results": {"notes": ["Without the coupling, neither edge is a threefold level that lies clear of the other bands, so no split-off energy is given.", "Spins at the valence edge: the band's two branches lie within 1 meV of each other. Near Γ they have no splitting that is linear in k, or one with a coefficient under 0.05 eV Å.", "Spins at the conduction edge: the band's two branches lie within 1 meV of each other. Near Γ they have no splitting that is linear in k, or one with a coefficient under 0.05 eV Å."]}, "run_times": {"this_property": ["r²SCAN+SOC single point with band energies (56 atoms, 16 k-points, with a search for the band edges over many further k-points): 4.9 min on 16 vCPUs (AMD EPYC)."]}}